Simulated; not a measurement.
{"formula": "SrYAuTeSe2", "space_group": "Cmcm", "property": "electric field gradients and quadrupole couplings", "method": {"name": "r²SCAN+rVV10", "program": "dft", "known_error": "These runs use's own PAW data, which differ from the ground state's."}, "notes": ["The gradients are for atoms at rest. Vzz is the tensor's principal value of largest size. A coupling is the size of eQVzz/h, for the isotope's tabulated quadrupole moment Q (Stone, IAEA, INDC(NDS)-0833, 2021).", "Spin–orbit coupling is left out, which can move the gradients at and beside Au and Te. In our tests it moved some heavy elements' by next to nothing, and Bi's in Bi₂Se₃ by over half.", "The remaining notes are on the crystal's structure and ground state.", "Without spin–orbit coupling, a narrow gap in r²SCAN+rVV10 of a compound of Sb, Te, Hg or Tl can be too wide as well as too narrow."], "values": {"sites": {"Sr": {"Vzz_1e21_V_per_m2": -2.2, "asymmetry": 0.62, "isotope": "87Sr", "quadrupole_coupling_size_MHz": 16.3, "highest_NQR_line_MHz": 2.62}, "Y": {"Vzz_1e21_V_per_m2": 3.38, "asymmetry": 0.09}, "Au": {"Vzz_1e21_V_per_m2": 9.15, "asymmetry": 0.42, "Vzz_axis": "along a", "isotope": "197Au", "quadrupole_coupling_size_MHz": 121, "highest_NQR_line_MHz": 62.2}, "Te": {"Vzz_1e21_V_per_m2": -18.7, "asymmetry": 0.33}, "Se": {"Vzz_1e21_V_per_m2": 19.3, "asymmetry": 0.16}}}, "structure": {"cell": {"a": 4.162, "b": 14.205, "c": 11.111}, "sites": [["Sr", "4c", 0, 0.2188, 0.25], ["Y", "4a", 0, 0, 0], ["Au", "4c", 0, 0.5288, 0.25], ["Te", "4c", 0, 0.8999, 0.25], ["Se", "8f", 0, 0.3648, 0.559]], "relaxed_in": "r²SCAN+rVV10", "starting_structure": "a calculated one from the Open Quantum Materials Database"}, "ground_state": {"method": "r²SCAN+rVV10", "program": "dft", "energy_above_hull_meV_per_atom": 110, "magnetic_order": "none"}, "notes_on_the_results": {"notes": ["By Löwdin's projections in the DFT code, Au's d orbitals hold 9.73 electrons, and dxy + dx²−y² − (dxz + dyz)/2 − dz² is −0.01, with z along the axis of Vzz. These counts move charge from anions to cations, so they compare only between sites with like neighbours, and to about 0.03 electron. A positive imbalance makes Vzz more positive, but uneven p orbitals, which aren't counted, often outweigh it.", "The gradient at Au is less sure than the known error says. Those of linear gold(I) were 11 to 38% too small, and those of square-planar gold(III) up to 1.9 mm/s off, most of all where the measured one is near zero."]}, "run_times": {"this_property": ["r²SCAN+rVV10 single point with electric field gradients (12 atoms, 108 k-points): 18 s on 4 vCPUs (Intel Xeon).", "r²SCAN+rVV10 single point (12 atoms, 108 k-points): 46 s on 4 vCPUs (AMD EPYC).", "Together these used 4.3 vCPU-minutes."]}}